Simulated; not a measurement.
{"formula": "TlU(PO4)2", "space_group": "P-3m1", "property": "effective masses", "method": {"name": "r²SCAN+U without spin–orbit coupling or phonons, as the bare bands' conductivity masses, averaged over each edge's carriers at 300 K", "program": "The DFT code and BoltzTraP2 26.3.1"}, "notes": ["A carrier's mass is the harmonic mean over directions.", "The distance to the next band is the least at one k-point, among the states within 0.1 eV of the edge.", "A density-of-states mass is that of one band with both spins which would hold as many carriers.", "The moments are held in their order, which a real crystal may have lost at 300 K. Another order, even of nearly the same energy, can halve or double a heavy mass.", "Values are capped at 50 mₑ. A heavier mass is only rough, and the interpolation's noise can make it far too light.", "These masses can depend strongly on the U, and with the same U two codes differed by a quarter in one of our tests. Real carriers in such a crystal may hop as small polarons, which are left out.", "In reality an actinide's 5f bands are much changed by spin–orbit coupling and by correlation, which are left out, so the figures for any edge that is made of them are only a rough guide.", "The remaining notes are on the crystal's structure and ground state.", "The ground state's moments on uranium are the spins alone, without the orbital moments that spin–orbit coupling brings. The real moments on uranium, and their order, may be quite different, or they may vanish.", "In our tests on UO₂, CeO₂ and CeF₃, the gap in r²SCAN+U was about 1 to 3 eV too narrow (against the measured gaps in Chen and Kaltsoyannis, J. Phys. Chem. C 126, 11426, 2022; Lukens et al., Chemical Science, 2023; and Itoh et al., Journal of Luminescence, 2009).", "With spin–orbit coupling a gap in r²SCAN+U is usually too narrow, so it needn't be nearer the real one than the gap without.", "r²SCAN+U can choose the wrong magnetic order, or give one to a crystal that really has none."], "caution": "Some of these results are doubtful; see the notes after them.", "values": {"electron_mass_mₑ": 4.2, "electron_masses_by_direction_mₑ": {"in the ab plane": 2.8, "along c": "over 50"}, "electron_density_of_states_mass_mₑ": 7.3, "effective_density_of_conduction_states_at_300_K_per_cm3": 5e+20, "conduction_bottom_at": "M", "distance_to_the_next_conduction_band_of_its_spin_eV": 0.07, "distance_to_the_conduction_bottom_of_the_other_spin_eV": 0.24, "hole_mass_mₑ": "over 50", "hole_masses_by_direction_mₑ": {"in the ab plane": "over 50", "along c": "over 50"}, "hole_density_of_states_mass_mₑ": 22, "effective_density_of_valence_states_at_300_K_per_cm3": 2.7e+21, "valence_top_at": "H", "distance_to_the_next_valence_band_of_its_spin_eV": 0.12, "distance_to_the_valence_top_of_the_other_spin_eV": 0.17}, "structure": {"cell": {"a": 5.453, "c": 8.173}, "sites": [["Tl", "1a", 0, 0, 0], ["U", "1b", 0, 0, 0.5], ["P", "2d", "1/3", "2/3", 0.2678], ["O", "2d", "1/3", "2/3", 0.0871], ["O", "6i", 0.1815, 0.8185, 0.3437]], "relaxed_in": "r²SCAN+U (U = 1 eV on uranium)", "starting_structure": "a guess, made by putting other elements into another crystal's structure, and relaxing or resizing it with learned potentials"}, "ground_state": {"method": "r²SCAN+U", "program": "dft", "energy_above_hull_meV_per_atom": 15, "magnetic_order": "ferromagnetic", "kind_of_order_is_decided_in_this_method": false}, "notes_on_the_results": {"notes": ["The conduction band comes within 0.02 eV of its bottom at L too.", "Electrons, whose edge lies at M: 2.77 mₑ in the ab plane and over 870 along c, with a harmonic mean of 4.16. Their band comes within 0.02 eV of that edge at L, where the gap counts as direct. Their density-of-states mass, that of one band with both spins which would hold as many carriers as all their valleys do, is 7.34 mₑ. At the edge's own wavevector, the next band of its spin lies 0.19 eV higher. Among the states within 0.1 eV of the edge, that vertical distance falls to about 0.07 eV. The other spin's edge lies about 0.24 eV higher.", "The valence band comes within 0.02 eV of its top at L too.", "Holes, whose edge lies at H: 250 mₑ in the ab plane and 69 along c, with a harmonic mean of 130. Their band comes within 0.02 eV of that edge at L, where the gap counts as direct. Their density-of-states mass, that of one band with both spins which would hold as many carriers as all their valleys do, is 22.4 mₑ. At the edge's own wavevector, the next band of its spin lies 0.31 eV lower. Among the states within 0.1 eV of the edge, that vertical distance falls to about 0.12 eV. The other spin's edge lies about 0.17 eV lower.", "The remaining notes are on the crystal's structure and ground state.", "The magnetic order is undecided, since the lowest states are too close to rank with confidence.", "The gap depends on the order: in r²SCAN+U and on the same k-points, another state, with opposed spins and no net moment, has a gap that is 0.07 eV wider."], "on_the_method": {"known_error": "We have no test on magnets or on bands as narrow as its electrons' and holes', whose masses depend strongly on the functional and the U, and whose real carriers often hop as small polarons."}}, "run_times": {"this_property": ["r²SCAN+U single point with band energies, 5 runs (12 atoms, 288 k-points, spin-polarised): from 11 s (bands at 38 k-points) to 64 s (bands at 320 k-points) on 16 vCPUs, summing to 3.1 min.", "BoltzTraP2, band interpolation and Boltzmann transport (12 atoms, 18 bands, 420 irreducible k-points): 10 s on 4 vCPUs (AMD EPYC).", "Together these used 51 vCPU-minutes."]}}